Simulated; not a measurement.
{"formula": "Nb2RuAl3", "space_group": "P6_3/mmc", "property": "Bader charges", "method": {"name": "r²SCAN, with Bader's analysis of the density", "program": "our DFT code", "known_error": "In our tests on over 100 crystals, our DFT code's and VASP's mean charges of an element differed by 0.01 e in the median, and by about 0.3 e at most, in perchlorates, where our DFT code's match a calculation with all the electrons."}, "notes": ["A Bader charge is not an oxidation state: in a salt it's usually smaller, and in an alloy it also counts how the atoms share the space.", "Our own script averages the atoms' charges, and gives any maximum of the density on a bond between two like atoms of a non-metal or metalloid to those atoms.", "Electrons between the atoms, as in an electride, count as an atom's unless the density has a maximum there."], "values": {"mean_charges_e": {"Nb": 0.6, "Ru": -3.81, "Al": 0.87}, "mean_basin_volumes_Å3": {"Nb": 16.8, "Ru": 28.7, "Al": 10.1}}, "structure": {"cell": {"a": 5.174, "c": 7.997}, "sites": [["Nb", "4f", "1/3", "2/3", 0.071], ["Ru", "2a", 0, 0, 0], ["Al", "6h", 0.8315, 0.663, 0.25]], "relaxed_in": "r²SCAN", "starting_structure": "a calculated one from the Alexandria database"}, "ground_state": {"method": "r²SCAN", "program": "our DFT code", "energy_above_hull_meV_per_atom": 23, "magnetic_order": "none"}, "run_times": {"this_property": ["Our DFT code, r²SCAN single point with Bader charges (12 atoms, 700 k-points): 36 s on 4 vCPUs (AMD EPYC)."]}}